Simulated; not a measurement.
{"formula": "Cd(BH4)2", "space_group": "P4_2nm", "property": "elastic stiffness", "method": {"name": "r²SCAN, from the stresses under small strains with the atoms relaxed, at 0 K", "program": "dft", "known_error": "In our tests of r²SCAN on semiconductors and insulators without moments, the bulk modulus was typically 6% from the measured one (167 crystals), and the shear modulus 4%, mostly too high (57)."}, "notes": ["The remaining notes are on the crystal's structure and ground state.", "The gap in r²SCAN is typically 20 to 30% too narrow, by our tests."], "caution": "Some of these results are doubtful; see the notes after them.", "structure": {"cell": {"a": 6.014, "c": 5.771}, "sites": [["Cd", "2a", 0, 0, 0], ["B", "4c", 0.2291, 0.2291, 0.2683], ["H", "4c", 0.2042, 0.2042, 0.4733], ["H", "4c", 0.3669, 0.3669, 0.2016], ["H", "8d", 0.054, 0.3017, 0.1892]], "relaxed_in": "r²SCAN", "starting_structure": "a calculated one from the Materials Project"}, "values": {"bulk_modulus_GPa": null, "shear_modulus_GPa": null, "young_modulus_GPa": null, "poisson_ratio": null, "elastically_stable": null, "elastic_constants_GPa": null, "density_g_per_cm3": 2.26}, "ground_state": {"method": "r²SCAN", "program": "dft", "energy_above_hull_meV_per_atom": 34, "magnetic_order": "none"}, "notes_on_the_results": {"notes": ["A strain of about 1% moves atoms by up to 1.42 Å, and that cell ends about 10 meV per atom below the relaxed crystal. So the crystal is unstable, or only a small barrier keeps it from a lower structure, and there are no reliable elastic constants. Atoms of the site H1, counting that element's sites in the structure's order, move furthest, one of them roughly along [10−1], under the strain ε₂ = −1%, ε₅ = +1.5% (x along a and y in the plane of a and b).", "A linear fit to the stresses all the same gives, in GPa, C₁₁ = 33.6, C₁₂ = 25.7, C₁₃ = 23.8, C₃₃ = 27.4, C₄₄ = 10.6, C₆₆ = 14.3 (atoms relaxed under strains of about 1%, x along a and y in the plane of a and b). Hill's mean of those gives a bulk modulus of 26.4 GPa and a shear modulus of 7.2 GPa. These numbers may be far off, and don't count as results.", "That fit includes the lower structure's stress, so its numbers aren't this crystal's."]}, "run_times": {"this_property": ["r²SCAN relaxation in a fixed cell for the elastic constants, 4 runs (22 atoms, 5×5×5 k-mesh): from 15 s (5 steps) to 38 s (11 steps) on 16 vCPUs (AMD EPYC), summing to 1.7 min."]}}